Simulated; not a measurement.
{"material": "amorphous In₃₈Zn₃₆Ga₂₆ oxide", "nominal_atomic_percent": {"Ga": 11.21, "In": 16.38, "O": 56.9, "Zn": 15.52}, "how_its_cells_were_made": "The learned potential PET-MAD-S 1.6 cooled 6 melts of about 102 atoms (starting temperature 3100 to 3500 K) at 68 to 77 K/ps, with its pressure corrected to DFT's, to 45% of their starting temperature, and then to 300 K in a few ps. VASP, in r²SCAN+rVV10 without spin, then relaxed each glass's atoms and volume at 0 K. Springs kept the hot anions from pairing. So fast a quench leaves more disorder than a real glass has, and the composition may really crystallise or unmix.", "cells": 6, "density": {"method": "The volume that VASP's r²SCAN+rVV10 gave after the learned potential's quench.", "known_error": "It was 4% from the measured density (root mean square) in 45 oxide glasses and dense films.", "g_per_cm3": 6.06}, "thermal_conductivity": {"method": "Calculated by the harmonic theory of Allen and Feldman, in r²SCAN+rVV10 without spin, by our plane-wave PAW DFT code. That relaxed each cell's atoms again at its volume, to 0.003 eV/Å, and found its force constants by perturbation theory, at 500 eV and Γ. They were interpolated to 4×4×4 wavevectors, with the long-ranged forces of the Born charges. A mode's diffusivity sums its couplings to the others by the heat flux, and we gave that sum's delta function a Gaussian's standard deviation of 0.93 to 0.99 meV, which is four spacings of the lower half of the modes. The modes have Bose–Einstein statistics, and the structure is frozen at every temperature. Anharmonicity, the long free paths of sound waves, any electrons' heat and a film's interfaces are left out.", "known_error": "It usually reads low, and it failed its check on films. For about 55 bulk oxide glasses at room temperature, it gave a median 0.8 of the measured value, and 0.65 to 1.1 for eight in ten. About a quarter of those were measured as diffusivities, which we multiplied by our own heat capacities. For 19 oxide and nitride films the median was 0.8 too, but that range was 0.5 to 1.6, and it predicted the changes between one laboratory's films no better than assuming none. In–Zn and In–Ga–Zn oxides read 0.45 to 0.75, and no oxide of Hf or Zr could be checked. Other temperatures are nearly unchecked, and the cold values can be much lower still, as Si₃N₄'s was at 100 K.", "numerical_tests": "In tests on three to fourteen oxide cells each, other k-points, a higher cutoff or HSE06 moved the value at 300 K by under 2%. Twice the atoms moved Al₂O₃'s by 2%, and SiO₂'s by −1 ± 8%. VASP's force constants, with our own sum, agreed within 3% in two cells.", "at_300_k_w_per_m_k": 0.782, "its_standard_error_over_the_cells": 0.01, "by_cell_at_300_k_w_per_m_k": {"1": 0.775, "2": 0.753, "3": 0.843, "4": 0.774, "5": 0.777, "6": 0.767}, "thermal_diffusivity_at_300_k_mm2_per_s": 0.302, "by_temperature_w_per_m_k": {"100 K": 0.452, "150 K": 0.586, "200 K": 0.677, "250 K": 0.739, "300 K": 0.782, "400 K": 0.833, "500 K": 0.861, "600 K": 0.877}}, "minimum_thermal_conductivity": {"method": "Cahill and Pohl's formula, for comparison, with the speeds of sound from Voigt's averages of VASP's r²SCAN+rVV10 elastic constants. For those a learned potential proposed how the ions follow a strain.", "known_error": "For about 75 oxides and nitrides, the value at 300 K was a median 1.0 times the measured one, and 0.7 to 1.6 for eight in ten. Such cells' Young's moduli average about a fifth under the measured ones, so the speeds are probably a tenth low.", "longitudinal_and_transverse_speeds_km_per_s": [5.14, 2.6], "at_300_k_w_per_m_k": 0.95, "at_high_temperature_w_per_m_k": 1.1}, "thermodynamics": {"method": "Our harmonic sums over the same r²SCAN+rVV10 modes of our DFT code, at constant volume.", "known_error": "They weren't checked against measurements. They leave out anharmonicity, expansion, the glass transition and the configurational entropy.", "heat_capacity_j_per_g_k": {"100 K": 0.196, "150 K": 0.281, "200 K": 0.346, "250 K": 0.393, "300 K": 0.427, "400 K": 0.47, "500 K": 0.493, "600 K": 0.508}, "vibrational_entropy_at_300_k_j_per_k_and_mole_of_atoms": 22.1, "zero_point_energy_mev_per_atom": 61.9}, "vibrations": {"method": "Our sums over the same harmonic r²SCAN+rVV10 modes and Allen–Feldman diffusivities of our DFT code, with the cells pooled. A participation ratio is 1 where all atoms share a mode's energy equally.", "known_error": "They weren't checked against measurements. In four cells of various glasses, VASP's wavenumbers agreed within about 5 cm⁻¹ (root mean square). So small a cell describes the lowest band poorly, and overstates a localised mode's participation ratio.", "columns": ["per cent of the modes", "their mean diffusivity in mm²/s", "per cent of the conductivity at 300 K", "their mean participation ratio at Γ", "per cent of the infrared intensity at Γ, by the Born charges of every cell"], "by_wavenumber_per_cm": {"0 to 50": [1.7, 0.873, 6.3, 0.13, 0.2], "50 to 100": [9.7, 0.448, 18.1, 0.29, 1.3], "100 to 150": [12.9, 0.387, 20.4, 0.33, 2.5], "150 to 200": [10.2, 0.354, 14.4, 0.38, 4.2], "200 to 250": [8.4, 0.284, 9.1, 0.39, 4.6], "250 to 300": [7.3, 0.204, 5.5, 0.36, 7.4], "300 to 350": [6.8, 0.199, 4.7, 0.3, 11.1], "350 to 400": [5.7, 0.215, 4.0, 0.25, 14.0], "400 to 450": [5.9, 0.227, 4.0, 0.24, 14.2], "450 to 500": [6.1, 0.232, 3.9, 0.25, 13.5], "500 to 550": [5.9, 0.228, 3.5, 0.23, 9.3], "550 to 600": [5.9, 0.197, 2.7, 0.22, 6.7], "600 to 650": [5.6, 0.164, 1.9, 0.18, 4.7], "650 to 700": [4.8, 0.119, 1.1, 0.12, 4.3], "700 to 750": [2.4, 0.068, 0.3, 0.07, 1.6], "750 to 800": [0.6, 0.013, 0.0, 0.02, 0.5], "800 to 850": [0.1, 0.006, 0.0, 0.02, 0.1]}}, "dielectric_response": {"method": "Perturbation theory in r²SCAN+rVV10 by our DFT code, on a shifted 2×2×2 mesh, with the ions' part from the harmonic modes at Γ. One soft mode can dominate that part in a cell, so these are medians over every cell.", "known_error": "These weren't themselves checked against measurements. In 356 oxide cells both constants were a median 2% above those of a method in VASP, whose static constant erred by about 25% against measured oxides. That one was 1.6 to 1.8 times too high for five of nine films with much La or Zr, and only 0.4 to 0.6 of the four highest measured constants, those of Nb₂O₅, SrTa₂O₆, LaLuO₃ and a bismuth borate.", "electronic_dielectric_constant": 4.18, "static_dielectric_constant": 14.2, "mean_born_charges_e": {"Ga": 2.9, "In": 3.21, "O": -2.08, "Zn": 2.12}}, "run_times": ["r²SCAN+rVV10 relaxation, perturbation theory with a field and Allen–Feldman sums in our DFT code, 6 runs (100 to 102 atoms): 644 to 869 s each on 16 vCPUs (AMD EPYC)."]}